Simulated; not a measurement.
{"formula": "Hf3Co2Rh", "space_group": "Cmmm", "property": "Bader charges", "method": {"name": "r²SCAN, with Bader's analysis of the density", "program": "our DFT code", "known_error": "In our tests on over 100 crystals, our DFT code's and VASP's mean charges of an element differed by 0.01 e in the median, and by about 0.3 e at most, in perchlorates, where our DFT code's match a calculation with all the electrons."}, "notes": ["Sites are numbered by element in the order of the structure's list, and are given only where an element's atoms differ by 0.05 e or more.", "A Bader charge is not an oxidation state: in a salt it's usually smaller, and in an alloy it also counts how the atoms share the space.", "Our own script averages the atoms' charges, and gives any maximum of the density on a bond between two like atoms of a non-metal or metalloid to those atoms.", "Electrons between the atoms, as in an electride, count as an atom's unless the density has a maximum there.", "The values leave out spin–orbit coupling.", "The remaining notes are on the crystal's structure and ground state.", "r²SCAN puts the magnetic metals Cr, Fe and Co too low in energy beside many of their compounds, so one that has been made can seem unstable, most of all where that element is among its competing phases.", "r²SCAN can give a metal moments that are too large, or that the real one lacks, and can choose the wrong order."], "values": {"mean_charges_e": {"Hf": 1.45, "Co": -1.25, "Rh": -1.84}, "charges_of_unlike_sites_e": {"Hf1": 1.5, "Hf2": 1.42}, "mean_basin_volumes_Å3": {"Hf": 13.9, "Co": 17.6, "Rh": 21.8}}, "structure": {"cell": {"a": 4.513, "b": 13.558, "c": 3.223}, "sites": [["Hf", "2a", 0, 0, 0], ["Hf", "4i", 0, 0.3298, 0], ["Co", "4j", 0, 0.1657, 0.5], ["Rh", "2c", 0.5, 0, 0.5]], "relaxed_in": "r²SCAN", "starting_structure": "a calculated one from the Alexandria database"}, "ground_state": {"method": "r²SCAN", "program": "our DFT code", "energy_above_hull_meV_per_atom": 18, "magnetic_order": "ferromagnetic"}, "run_times": {"this_property": ["Our DFT code, r²SCAN single point with Bader charges (6 atoms, 864 k-points, spin-polarised): 1.9 min on 4 vCPUs (Intel Xeon)."]}}